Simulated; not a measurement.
{"formula": "CuAlW2O8", "space_group": "P2/c", "property": "relaxed structure and formation energy", "method": {"name": "r²SCAN", "program": "dft", "known_error": "On oxides and halides in our tests, it missed measured formation enthalpies by 0.07 eV per atom and volumes by 1% on average. Its competing phases and elements may have used any of our builds. Put on one zero, their energies agreed within 0.13 meV per atom in nine of ten, but about one magnetic run in fifty ended in another state."}, "notes": ["A learned potential took the relaxation's first steps, and DFT finished it. No distortion of lower symmetry was looked for, except any that an order of spins or orbitals brings, so the crystal may be unstable against one.", "The values with spin–orbit coupling rest on a further run, with no atom moved. All the others leave it out.", "The hull is built from a list of measured and predicted phases of these elements, in the same method. Most of those were relaxed by a learned potential and then loosely by DFT, which in a few left the potential's cell as it was.", "In our tests the cohesive energies of 22 transition metals missed by 0.4 eV per atom on average, and a compound carries its elements' errors in proportion.", "A label such as O1 counts that element's sites, in the structure's order.", "The formation energy is relative to fcc Cu, fcc Al, bcc W and O₂ molecules.", "The relaxed crystal is itself among the listed phases, one from the Materials Project.", "r²SCAN binds monovalent Cu in oxides too weakly against divalent Cu and the metal, by about 0.1 eV for each Cu atom in our test against measurement. So it makes Cu₂O unstable against CuO and Cu, though the real one is stable.", "r²SCAN puts Cu's and Ag's filled d levels too high, so such a compound's gap is typically 0.8 to 1.5 eV too narrow, and can close."], "values": {"formation_energy_eV_per_atom": -2.267, "energy_above_hull_meV_per_atom": 37, "cohesive_energy_eV_per_atom": 6.11, "band_gap_eV": 0.89, "gap_is_direct": false, "least_direct_gap_eV": 1.08, "density_g_per_cm3": 7.82, "volume_Å3_per_atom": 10.37, "magnetic_order": "none", "formation_energy_with_spin_orbit_eV_per_atom": -2.258, "band_gap_with_spin_orbit_eV": 0.88, "least_direct_gap_with_spin_orbit_eV": 1.03, "dimensions_of_bonding": 3, "is_polar": false, "nearest_neighbours_Å": {"W–O": 1.8, "Al–O": 1.89, "Cu–O": 2.01}, "neighbours": {"Cu": "6 O (2 at 2.01, 2 at 2.15 and 2 at 2.16 Å) [CuO₆ octahedron, angles 77 to 100°]", "Al": "6 O (2 at 1.89, 2 at 1.94 and 2 at 1.96 Å) [AlO₆ octahedron, angles 82 to 102°]", "W": "6 O at 1.80 to 2.16 Å [WO₆ octahedron, uneven bonds, angles 76 to 103°]", "O1": "1 Al at 1.94 Å and 2 W at 2.01 and 2.08 Å", "O2 and O3": "1 W at 1.80 to 1.82 Å, 1 Al at 1.89 to 1.96 Å and 1 Cu at 2.15 to 2.16 Å", "O4": "2 W at 1.84 and 2.16 Å and 1 Cu at 2.01 Å"}, "shortest_distances_of_other_pairs_Å": {"Cu–Al": 3.06, "W–W": 3.12, "Cu–W": 3.41, "Al–W": 3.45}, "lowest_mixture_of_other_formulas": [{"formula": "WO3", "space_group": "Pbcn", "share_of_atoms": 0.667, "formation_energy_eV_per_atom": -2.313, "structure_is_from": "the Materials Project"}, {"formula": "CuAlO2", "space_group": "P6_3/mmc", "share_of_atoms": 0.333, "formation_energy_eV_per_atom": -2.288, "structure_is_from": "the Materials Project"}], "energy_above_that_mixture_meV_per_atom": 37}, "structure": {"cell": {"a": 4.919, "b": 5.613, "c": 10.245, "beta": 118.39}, "sites": [["Cu", "2e", 0, 0.1536, 0.25], ["Al", "2f", 0.5, 0.8307, 0.25], ["W", "4g", 0.2629, 0.3211, 0.006], ["O", "4g", 0.1929, 0.3865, 0.6111], ["O", "4g", 0.2469, 0.0948, 0.1272], ["O", "4g", 0.2894, 0.1475, 0.8626], ["O", "4g", 0.3213, 0.3861, 0.3845]], "relaxed_in": "r²SCAN", "before_relaxation": {"source": "a calculated one from the Materials Project", "space_group": "P2/c", "cell": {"a": 5.022, "b": 5.679, "c": 10.383, "beta": 118.16}, "sites": [["Cu", "2e", 0, 0.1536, 0.25], ["Al", "2f", 0.5, 0.838, 0.25], ["W", "4g", 0.2597, 0.3268, 0.0028], ["O", "4g", 0.1927, 0.3846, 0.6112], ["O", "4g", 0.2513, 0.096, 0.1267], ["O", "4g", 0.2901, 0.1469, 0.8603], ["O", "4g", 0.3188, 0.387, 0.3856]]}}, "notes_on_the_results": {"notes": ["Through its 6 O, Cu shares edges with 2 Al, and corners with 8 W. Through its 6 O, Al shares edges with 2 Cu, and corners with 8 W. Through its 6 O, W shares edges with 2 W, and corners with 4 Cu and 4 Al.", "Learned potentials relaxed some other structures of this formula and put them higher, and DFT didn't calculate them. The nearest is in space group P-1, and is estimated to lie about 60 meV per atom higher.", "No lower state came from starting with parallel or opposed spins.", "The band gap is indirect, from a point near k = (0.28, 0, −0.5) to the zone-boundary point k = (0, 0.5, 0). The least direct gap lies at Γ. Here k is in the reciprocal axes of the conventional cell."]}, "run_times": {"relaxation_and_ground_state": ["The learned potential PET-MAD, first guess at the structure, which DFT may not use (24 atoms): 15 s on 4 vCPUs (AMD EPYC).", "r²SCAN single point, 3 runs (24 atoms): from 12 s (48 k-points, light settings) to 23 s (36 k-points, spin-polarised) on 4 vCPUs (AMD EPYC), summing to 51 s.", "r²SCAN single point, 3 runs (24 atoms): from 11 s (48 k-points, spin-polarised, light settings) to 14 s (150 k-points) on 16 vCPUs (AMD EPYC), summing to 39 s.", "r²SCAN relaxation (24 atoms, 72 k-points, 6 steps): 13 s on 16 vCPUs (AMD EPYC).", "r²SCAN single point with band energies, 2 runs (24 atoms, 100 k-points): 12 s (bands at 21 k-points) and 15 s (bands at 159 k-points) on 16 vCPUs (AMD EPYC).", "r²SCAN+SOC single point with band energies (24 atoms, 48 k-points, bands at 15 k-points): 21 s on 16 vCPUs (AMD EPYC).", "Together these used 31 vCPU-minutes."]}}